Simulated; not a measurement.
{"formula": "Sr4TiOsO8", "space_group": "Cmmm", "property": "relaxed structure and formation energy", "method": {"name": "r²SCAN", "program": "dft", "known_error": "On oxides and halides in our tests, it missed measured formation enthalpies by 0.07 eV per atom and volumes by 1% on average. Its competing phases and elements may have used any of our builds. Put on one zero, their energies agreed within 0.13 meV per atom in nine of ten, but about one magnetic run in fifty ended in another state."}, "notes": ["A learned potential took the relaxation's first steps, and DFT finished it. No distortion of lower symmetry was looked for, except any that an order of spins or orbitals brings, so the crystal may be unstable against one.", "The values with spin–orbit coupling rest on a further run, with no atom moved and the spins started along c. All the others leave it out.", "The hull is built from a list of measured and predicted phases of these elements, in the same method. Most of those were relaxed by a learned potential and then loosely by DFT, which in a few left the potential's cell as it was.", "In our tests the cohesive energies of 22 transition metals missed by 0.4 eV per atom on average, and a compound carries its elements' errors in proportion.", "The states at the Fermi level are averaged over about 0.1 eV.", "A label such as Sr1 counts that element's sites, in the structure's order.", "The formation energy is relative to fcc Sr (ferromagnetic in r²SCAN, unlike the real metal; the moments lower that metal by about 8 meV per Sr atom), ω-Ti (lower in r²SCAN than its usual form), hcp Os and O₂ molecules.", "Our list of phases has no other structure of this formula, so none was compared.", "Without a U, r²SCAN can turn an insulating oxide or halide with moments into a metal.", "The magnetic orders were compared without spin–orbit coupling, which is strong on Os, and can change which is lowest.", "r²SCAN can give a metal moments that are too large, or that the real one lacks, and can choose the wrong order."], "caution": "Some of these results are doubtful; see the notes after them.", "structure": {"cell": {"a": 5.542, "b": 12.521, "c": 5.556}, "sites": [["Sr", "4i", 0, 0.3554, 0], ["Sr", "4j", 0, 0.1435, 0.5], ["Ti", "2a", 0, 0, 0], ["Os", "2c", 0.5, 0, 0.5], ["O", "4i", 0, 0.1597, 0], ["O", "4j", 0, 0.3401, 0.5], ["O", "8o", 0.247, 0, 0.247]], "relaxed_in": "r²SCAN", "before_relaxation": {"source": "a calculated one, made by putting other elements into a structure from the Materials Project or the Crystallography Open Database and relaxing it with the learned potential PET-OMat", "space_group": "Cmmm", "cell": {"a": 5.57, "b": 12.736, "c": 5.569}, "sites": [["Sr", "4i", 0, 0.3534, 0], ["Sr", "4j", 0, 0.1455, 0.5], ["Ti", "2a", 0, 0, 0], ["Os", "2c", 0.5, 0, 0.5], ["O", "4i", 0, 0.1597, 0], ["O", "4j", 0, 0.3385, 0.5], ["O", "8o", 0.2474, 0, 0.2478]]}}, "values": {"formation_energy_eV_per_atom": -2.822, "energy_above_hull_meV_per_atom": 18, "cohesive_energy_eV_per_atom": 5.87, "band_gap_eV": 0.0, "states_at_fermi_level_per_eV_per_atom": 0.23, "unenhanced_sommerfeld_coefficient_mJ_per_K2_per_mol_of_atoms": 0.55, "density_g_per_cm3": 6.17, "volume_Å3_per_atom": 13.77, "magnetic_order": "ferromagnetic", "kind_of_order_is_decided_in_this_method": true, "net_moment_μB_per_formula_unit": 2.0, "formation_energy_with_spin_orbit_eV_per_atom": -2.828, "band_gap_with_spin_orbit_eV": 0.0, "states_at_fermi_level_with_spin_orbit_per_eV_per_atom": 0.14, "dimensions_of_bonding": 3, "is_polar": false, "nearest_neighbours_Å": {"Ti–O": 1.94, "Os–O": 1.99, "Sr–O": 2.45}, "neighbours": {"Sr1 and Sr2": "9 O at 2.45 to 2.79 Å", "Ti": "6 O (4 at 1.94 and 2 at 2.00 Å) [TiO₆ octahedron]", "Os": "6 O (4 at 1.99 and 2 at 2.00 Å) [OsO₆ octahedron]", "O1": "1 Ti at 2.00 Å and 5 Sr (1 at 2.45, 2 at 2.78 and 2 at 2.79 Å)", "O2": "1 Os at 2.00 Å and 5 Sr (1 at 2.46 and 4 at 2.78 Å)", "O3": "1 Ti at 1.94 Å, 1 Os at 1.99 Å (Ti–O–Os 180°) and 4 Sr (2 at 2.66 and 2 at 2.67 Å)"}, "shortest_distances_of_other_pairs_Å": {"Sr–Os": 3.3, "Sr–Ti": 3.31, "Sr–Sr": 3.59, "Ti–Os": 3.92}, "lowest_mixture_of_other_formulas": [{"formula": "Sr2TiO4", "space_group": "I4/mmm", "share_of_atoms": 0.5, "formation_energy_eV_per_atom": -3.346, "structure_is_from": "the Materials Project"}, {"formula": "Sr3OsO6", "space_group": "P-1", "share_of_atoms": 0.476, "formation_energy_eV_per_atom": -2.449, "structure_is_by_analogy": true}, {"formula": "Os", "share_of_atoms": 0.024}], "energy_above_that_mixture_meV_per_atom": 18}, "notes_on_the_results": {"notes": ["Through its 9 O, Sr1 shares faces with 5 Sr, 2 Ti and 2 Os, edges with 4 Sr, and corners with 8 Sr and 1 Ti. Through its 9 O, Sr2 shares faces with 5 Sr, 2 Ti and 2 Os, edges with 4 Sr, and corners with 8 Sr and 1 Os. Through its 6 O, Ti shares faces with 8 Sr, and corners with 2 Sr and 4 Os. Through its 6 O, Os shares faces with 8 Sr, and corners with 2 Sr and 4 Ti.", "Its Fermi level lies about 0.4 eV below a gap of about 0.8 eV, with 2 holes between them for every 14 atoms.", "By the formula's charges, its Os has four 5d electrons, and in an octahedron spin–orbit coupling usually leaves such an ion with no moment (J = 0). So the real crystal may well have no moments on Os, and no order of them. In our tests K₂OsBr₆ and Ba₂YIrO₆ kept their moments even with the coupling, though both are really non-magnetic (Warzanowski et al., doi:10.1103/PhysRevB.108.125120, 2023; and Hammerath et al., arXiv:1707.06027, 2017)."]}, "run_times": {"relaxation_and_ground_state": ["The learned potential PET-MAD, first guess at the structure, which DFT may not use (14 atoms): 15 s on 4 vCPUs (AMD EPYC).", "r²SCAN single point, 12 runs: from 13 s (14 atoms, 48 k-points, spin-polarised) to 2.4 min (28 atoms, 288 k-points, spin-polarised) on 4 vCPUs, summing to 11 min.", "r²SCAN single point, 5 runs (spin-polarised): from 8 s (14 atoms, 192 k-points, light settings) to 62 s (28 atoms, 288 k-points) on 16 vCPUs, summing to 2.6 min.", "r²SCAN single point, 2 runs (28 atoms, spin-polarised): 4 s (96 k-points, light settings) and 5 s (288 k-points) on one H100 GPU.", "r²SCAN relaxation, 3 runs (spin-polarised): from 10 s (14 atoms, 200 k-points, 6 steps) to 3.0 min (56 atoms, 144 k-points, 11 steps) on 16 vCPUs, summing to 4.3 min.", "r²SCAN relaxation (14 atoms, 480 k-points, spin-polarised, 10 steps): 3.9 min on 4 vCPUs (Intel Xeon Platinum 8488C).", "r²SCAN relaxation, 2 runs (spin-polarised): 6 s (14 atoms, 576 k-points, 7 steps) and 8 s (28 atoms, 60 k-points, 10 steps) on one H100 GPU.", "r²SCAN single point with band energies, 2 runs (14 atoms, 576 k-points, spin-polarised): 1.9 min (bands at 20 k-points) and 2.4 min (bands at 207 k-points) on 4 vCPUs (Intel Xeon).", "r²SCAN single point with density of states (14 atoms, 162 k-points, 1,296-point k-mesh for the density of states, spin-polarised): 4 s on one H100 GPU.", "r²SCAN+SOC single point with density of states (14 atoms, 162 k-points, 1,296-point k-mesh for the density of states): 1.7 min on 16 vCPUs (Intel Xeon).", "Together these used 3.6 vCPU-hours and 27 s of an H100."]}}